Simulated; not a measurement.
{"formula": "Co2ZnGa", "space_group": "P4/mmm", "property": "magnetocrystalline anisotropy and orbital moments", "method": {"name": "r²SCAN with spin–orbit coupling, in the projected form, by second variation, summed by tetrahedra, without the spins' canting", "program": "dft", "known_error": "On 20 ferromagnetic metals in our tests, given their measured structures and orders, it had the measured easy direction for 16 and the anisotropy constant within a factor of two for 10, but another order can reverse its sign. r²SCAN has no unique form for spins that can tilt. On 60 random magnets with small cells, in the DFT code but with smearing, older PAW data and coarser k-meshes, the spin–orbit part in its multicollinear form, which we trust less, differed from the projected form's by a median of 21%, and had the other sign for 6."}, "notes": ["In the calculated order, spins are opposed in all of the Co–Co pairs at 2.80 Å and in none at 2.99 Å. The real crystal's pattern can be another.", "The anisotropy is for 0 K, and includes the dipolar energy. We haven't tested the orbital moments against measurements.", "The remaining notes are on the crystal's structure and ground state.", "r²SCAN puts the magnetic metals Cr, Fe and Co too low in energy beside many of their compounds, so one that has been made can seem unstable, most of all where that element is among its competing phases.", "r²SCAN can give a metal moments that are too large, or that the real one lacks, and can choose the wrong order."], "values": {"anisotropy_constant_MJ_per_m3": 3.7, "anisotropy_energy_meV_per_magnetic_atom": 0.54, "easy_axis": "c", "direction_is_clear_of_the_k_point_error": true, "orbital_moments_μB": {"spins along c": {"Co": 0.094}, "spins along a": {"Co": 0.055}}}, "structure": {"cell": {"a": 3.966, "c": 2.992}, "sites": [["Co", "2e", 0, 0.5, 0.5], ["Zn", "1a", 0, 0, 0], ["Ga", "1c", 0.5, 0.5, 0]], "relaxed_in": "r²SCAN", "starting_structure": "a calculated one from the Open Quantum Materials Database"}, "ground_state": {"method": "r²SCAN", "program": "dft", "energy_above_hull_meV_per_atom": 57, "magnetic_order": "antiferromagnetic"}, "notes_on_the_results": {"notes": ["Spin–orbit coupling is added to the collinear state by second variation. In r²SCAN the spin moments within atomic spheres are Co ±1.22 μB.", "The easy axis is c. Spins at right angles to it, along a, cost 0.54 meV per magnetic atom more, so K = 3.70 MJ/m³, to within about 0.07 from the k-points and how they are summed.", "In meV per magnetic atom, the energy along a less that along c is made of +0.51 from spin–orbit coupling in second variation with smearing, +0.02 from removing the smearing and +0.01 from the dipolar fields between the atoms (without a sample's shape). Half the change in each element's spin–orbit energy is Co +0.51, Zn −0.02, Ga +0.00. That splits what two elements cause together equally between them, and would add up to the first part if second order were exact.", "Orbital moments are means over a site's atoms, projected on orthogonalised (Löwdin) atomic orbitals, in second variation, and positive where parallel to the atom's spin.", "The dipolar part is summed over the spin density of the run without spin–orbit coupling. It leaves out each atom's field on itself, taking an atom to be all the points that lie nearest to it.", "In its projected form, r²SCAN sees the spin density only along the direction that is being tested, so a tilt of the spins away from that direction has no exchange field. Symmetry lets the spins cant when they lie along some of these directions. The projected form leaves out the energy of that canting, which can exceed the whole anisotropy, and reverse its sign.", "By the DFT code's own check, the state without spin–orbit coupling may be unstable. No lower one was sought, and it could have another anisotropy.", "The finest k-mesh has 8,192 points. The directions' energies are summed on it by tetrahedra, which have no smearing but converge more slowly with the k-mesh. The density, the spin and orbital moments and the elements' shares have a Gaussian smearing of 0.1 eV. The PAW data and the cutoff, of 561 eV, are the defaults of the DFT code.", "The remaining notes are on the crystal's structure and ground state.", "Another structure of this formula, one from the Materials Project in space group I4/mmm, lies 8 meV per atom below the crystal."]}, "run_times": {"this_property": ["r²SCAN single point (4 atoms, 1,024 k-points, spin-polarised): 13 s on 4 vCPUs (Intel Xeon).", "NumPy and SciPy, dipolar sum over the spin density: 1 s on 4 vCPUs (Intel Xeon).", "r²SCAN single point with force-theorem magnetic anisotropy, continued from the converged state (4 atoms, 1,024 k-points, 8,192-point k-mesh for the non-self-consistent bands, spin-polarised): 80 s on 4 vCPUs (Intel Xeon).", "Together these used 6.3 vCPU-minutes."]}}